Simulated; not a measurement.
{"reaction": "NbCl4(SH) → NbCl4 + SH", "what": "Loss of SH from tetrachloro(sulfanyl)niobium as a radical, in the gas", "ligands": {"SH": "sulfanyl"}, "about": "Each species is calculated as one uncharged molecule in vacuum, in its lowest form found, whatever its form in a real solid, liquid or vapour. Molecules are chosen to fill series, and some have never been made.", "series": ["Loss of X from NbCl4X as a radical, in the gas"], "method": {"program": "The DFT code, in Gaussian basis sets, with all electrons and scalar relativity (X2C).", "structures": "Shapes, conformers and spins were searched with the learned potential OrbMol-v2. The lowest few of each spin were then relaxed in PBE0-D3(BJ), which also gave the harmonic vibrations. That used x2c-TZVPPall on C and H, and the energies' basis on other atoms.", "energies": "Single points on those structures, each with a search for lower electronic states, in x2c-TZVPPall (quadruple zeta from K on) with added diffuse functions, and with no counterpoise correction. Open shells are unrestricted, and so is a singlet where that lowers it. Each species has the spin that is lowest in ωB97M-V, which is the main method. ωB97M(2) is a double hybrid. Its second-order term can fail badly for a partly filled d shell, above all in the first row.", "CCSD(T)": "On restricted Hartree–Fock orbitals, in x2c-TZVPPall, plus MP2's change on going to x2c-QZVPPall with added diffuse functions. Hf to Hg instead have cc-pwCVTZ-PP and cc-pwCVQZ-PP, with core potentials. The valence is correlated, with any shells just under it, and the rest is frozen. It isn't extrapolated to a complete basis.", "thermal_terms": "An ideal gas at 1 bar, of rigid rotors with PBE0-D3(BJ)'s unscaled harmonic vibrations. The entropy of modes under about 100 cm⁻¹ is damped by Grimme's formula. Only one conformer counts, so entropies and free energies of floppy molecules are rough. All the methods share these terms, and the spin–orbit shift.", "charges_and_bond_orders": "Intrinsic charges and spin populations come from the DFT code's own form of intrinsic atomic orbitals, and bond orders are Wiberg–Mayer indices in similar orbitals.", "spin_orbit_coupling": "Its shift is that of self-consistent two-component PBE0, in a triple-zeta basis with spin–orbit core potentials on heavy atoms. A light degenerate radical has its first-order lowering instead, and a free F, Cl or Br atom has its hydride's shift plus that lowering (an atom's from the DFT code's built-in PBE atom)."}, "check_against_measurements": "This reaction counts as unchecked, as the check had too few cases like it. On 30 measured transition metals' bond enthalpies (nearly all to F, Cl or methyl, and none of them to Zr or Hf), ωB97M-V is off by a mean of 18 kJ/mol (4.8%), and passes the marks that were set beforehand.", "check_of_the_search": "Of 139 random reactions that were searched again, with 2.5 times the effort and other random starts, 0 of 263 species and 2 of 32 saddles came out over 4 kJ/mol lower. The largest fall in a barrier was 41 kJ/mol (13%). The reaction enthalpies moved by a mean of 0.1 kJ/mol (0.04%). That leaves out 1 whose repeat hadn't ended.", "products_less_reactants": {"enthalpy_at_298_K_kJ_per_mol": {"ωB97M-V": 197.2, "PBE0-D3(BJ)": 213.8, "r²SCAN-D4": 228.2, "ωB97M(2)": 218.1, "CCSD(T)": 213.1}, "agreement": "The 5 values agree on its sign. They span 31 kJ/mol, or 16% of ωB97M-V's.", "its_parts_kJ_per_mol": {"ωB97M-V electronic energy": 206.5, "spin–orbit shift": -2.4, "PBE0-D3(BJ) zero-point energy": -11.4, "heating to 298 K": 4.5}, "PBE0-D3(BJ)_entropy_at_298_K_J_per_mol_K": 159, "ωB97M-V_Gibbs_energy_at_1_bar_kJ_per_mol": {"298 K": 150, "500 K": 118, "700 K": 87}, "D3(BJ)_dispersion's_part_of_PBE0's_value_kJ_per_mol": 13.3}, "the_broken_bond_in_PBE0-D3(BJ)": {"ligand": "SH", "distances_Å": {"Nb–S": 2.367}, "bond_order": 1.12, "relaxed_force_constant_N_per_m": 208, "ligand's_intrinsic_charge_e": -0.15, "ligand's_Bader_charge_e": -0.34, "electronic_energy_to_part_the_unrelaxed_fragments_kJ_per_mol": 292, "their_relaxation_afterwards_kJ_per_mol": {"the rest": -69, "the ligand": 0}}, "ceilings_on_the_rate": {"method": "A rough ceiling, as no path was searched: the equilibrium constant, times the rate at which the two products would rejoin if every collision of hard spheres 5 Å across did so, and at most kT/h. A barrier to rejoining, a change of spin or the need to line up makes the real rate lower, perhaps by powers of ten. It's the forward rate alone, in the high-pressure limit, so a small molecule at a reactor's pressure can be far slower, and a surface far faster. The rates aren't checked against measurements, and an error of 10 kJ/mol changes one 8-fold at 300 °C. The methods share their entropies, whose error can be tenfold too, and isn't in the spread.", "200 °C": {"log10_of_the_rate_per_s": {"ωB97M-V": -3.6, "PBE0-D3(BJ)": -5.5, "r²SCAN-D4": -7.1, "ωB97M(2)": -6.0, "CCSD(T)": -5.4}, "spread_across_methods_in_powers_of_ten": 3.4, "in_ωB97M-V": {"set_by": "the products' parting", "ΔH_kJ_per_mol": 197, "log10_of_the_prefactor_of_exp(−ΔH/RT)_per_s": 18.1}}, "300 °C": {"log10_of_the_rate_per_s": {"ωB97M-V": 0.1, "PBE0-D3(BJ)": -1.4, "r²SCAN-D4": -2.7, "ωB97M(2)": -1.8, "CCSD(T)": -1.4}, "spread_across_methods_in_powers_of_ten": 2.8, "in_ωB97M-V": {"set_by": "the products' parting", "ΔH_kJ_per_mol": 196, "log10_of_the_prefactor_of_exp(−ΔH/RT)_per_s": 17.9}}, "400 °C": {"log10_of_the_rate_per_s": {"ωB97M-V": 2.7, "PBE0-D3(BJ)": 1.4, "r²SCAN-D4": 0.3, "ωB97M(2)": 1.1, "CCSD(T)": 1.4}, "spread_across_methods_in_powers_of_ten": 2.4, "in_ωB97M-V": {"set_by": "the products' parting", "ΔH_kJ_per_mol": 195, "log10_of_the_prefactor_of_exp(−ΔH/RT)_per_s": 17.8}}}, "species": [{"species": "NbCl4(SH)", "name": "tetrachloro(sulfanyl)niobium", "formula": "HCl4NbS", "spin": "singlet", "starts_relaxed": {"by the learned potential": 24, "by DFT, until clearly higher": 3}, "in_PBE0-D3(BJ)": {"bonds_to_the_centre": [{"ligand": "Cl", "count": 2, "distances_Å": {"Nb–Cl": 2.264}, "bond_order": 1.03, "relaxed_force_constant_N_per_m": 245, "ligand's_intrinsic_charge_e": -0.25}, {"ligand": "Cl", "count": 2, "distances_Å": {"Nb–Cl": 2.306}, "bond_order": 0.96, "relaxed_force_constant_N_per_m": 213, "ligand's_intrinsic_charge_e": -0.3}, {"ligand": "SH", "count": 1, "distances_Å": {"Nb–S": 2.367}, "bond_order": 1.12, "relaxed_force_constant_N_per_m": 208, "ligand's_intrinsic_charge_e": -0.15}], "angles_degrees": {"Cl–Nb–Cl": [93, 94, 119, 166], "Cl–Nb–S": [80, 87, 120, 121]}, "centre's_charge_e": {"intrinsic": 1.22, "Bader": 2.34}, "dipole_moment_D": 0.64, "highest_filled_level_eV": -8.36, "orbital_gap_eV": 4.19, "zero_point_energy_kJ_per_mol": 40.5, "entropy_at_298_K_J_per_mol_K": 414, "strongest_harmonic_infrared_bands_[cm⁻¹,km/mol]": [[392, 31], [402, 181], [413, 20], [425, 102], [441, 112]], "atoms_Å": "Nb 0.000 0.000 0.000; Cl 2.179 -0.532 -0.306; Cl -0.739 -1.546 -1.543; Cl -1.132 -0.962 1.708; Cl 0.485 1.902 1.207; S -1.034 1.641 -1.357; H -1.518 0.850 -2.328"}}, {"species": "NbCl4", "name": "niobium tetrachloride", "formula": "Cl4Nb", "spin": "doublet", "⟨S²⟩_in_ωB97M-V": 0.753, "starts_relaxed": {"by the learned potential": 16, "by DFT, until clearly higher": 5}, "in_PBE0-D3(BJ)": {"bonds_to_the_centre": [{"ligand": "Cl", "count": 4, "distances_Å": {"Nb–Cl": 2.266}, "bond_order": 1.05, "relaxed_force_constant_N_per_m": 267, "ligand's_intrinsic_charge_e": -0.29}], "angles_degrees": {"Cl–Nb–Cl": [106, 118]}, "centre's_charge_e": {"intrinsic": 1.18, "Bader": 2.12}, "centre's_intrinsic_spin_population": 0.91, "dipole_moment_D": 0.0, "highest_filled_level_eV": -6.36, "orbital_gap_eV": 2.58, "zero_point_energy_kJ_per_mol": 13.0, "entropy_at_298_K_J_per_mol_K": 378, "strongest_harmonic_infrared_bands_[cm⁻¹,km/mol]": [[109, 4], [415, 103], [442, 233]], "atoms_Å": "Nb 0.000 0.000 0.000; Cl 0.593 -2.025 -0.827; Cl -2.192 0.345 0.462; Cl 0.523 1.496 -1.620; Cl 1.076 0.185 1.986"}}, {"species": "SH", "name": "sulfanyl radical", "formula": "HS", "smiles": "[SH]", "spin": "doublet", "⟨S²⟩_in_ωB97M-V": 0.753}], "run_times": ["search over shapes, conformers and spins, with the learned potential OrbMol-v2, 3 runs (2 to 7 atoms): 11 to 23 s each on 4 vCPUs (AMD EPYC, Intel Xeon).", "PBE0-D3(BJ) relaxations and vibrations, in the DFT code, 3 runs (2 to 7 atoms): 5 to 1,064 s each on 4 vCPUs (AMD EPYC).", "single points in four functionals, with PBE0's charges and bond orders, in the DFT code, 3 runs (2 to 7 atoms): 8 to 100 s each on 4 vCPUs (AMD EPYC).", "PBE0 single points without and with spin–orbit coupling, in the DFT code, 3 runs (2 to 7 atoms): 4 to 57 s each on 4 vCPUs (AMD EPYC).", "CCSD(T) in a triple-zeta basis, and MP2 in a quadruple-zeta one, in the DFT code (7 atoms): 69 s on 16 vCPUs (AMD EPYC).", "CCSD(T) in a triple-zeta basis, and MP2 in a quadruple-zeta one, in the DFT code (5 atoms): 465 s on 8 vCPUs (AMD EPYC).", "CCSD(T) in a triple-zeta basis, and MP2 in a quadruple-zeta one, in the DFT code (2 atoms): 4 s on 4 vCPUs (AMD EPYC).", "PBE0-D3(BJ) single points of the two unrelaxed fragments, in the DFT code (5 atoms): 16 s on 4 vCPUs (AMD EPYC)."]}